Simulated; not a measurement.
{"formula": "Sr2SnO4", "space_group": "Cmce", "property": "point defect", "of": {"defect": "Al on Sn's site"}, "method": {"name": "HSE06 supercell at one k-point, with the atoms held where r²SCAN left them after a search in PBEsol, and corrected for its size", "program": "VASP 6.6.1, with our DFT code for the band gap and the permittivities, and pydefect 0.10.1 for the correction", "known_error": "Only two deep acceptors' levels were checked, which were 0.06 and 0.13 eV deeper than measured; it binds localised holes less deeply than our study in r²SCAN, by up to 2 eV in the widest gaps."}, "notes": ["Charges from +1 to −1 were calculated, in a supercell of 84 atoms whose images lie 11.6 Å apart. There, at one mean-value k-point, away from Γ, VASP relaxed seven defect structures with PBEsol, and then, with r²SCAN, the best at each charge that the defect held. A relaxation stops, often at its first step in the second functional, once it is predicted to gain under 4 meV more in the first or 8 meV in the second, and that gain is counted. One that runs out of steps may have up to 50 meV left. The size correction (after Kumagai and Oba) uses a static permittivity of 11 to 28 by axis.", "VASP then ran HSE06 on four of the defect's structures and on the perfect cell, with the atoms held. Those are the states that were stable in r²SCAN or might become so, and the hybrid hasn't tested any other charge. The valence-band top is the perfect cell's highest level, moved by r²SCAN's step from its k-point to the true top, and the gap of 4.6 eV is HSE06's by our DFT code. These values leave out spin–orbit coupling, which hardly changes the ground state's gap.", "Each charge's spin was chosen in PBEsol, at a k-point that splits degenerate levels, so a higher one may be the true one. Only the nearest neighbours are listed, so longer bonds may be left out.", "The remaining notes are on the crystal's structure and ground state.", "The gap in r²SCAN is typically 20 to 30% too narrow, by our tests."], "caution": "Some of these results are doubtful; see the notes after them.", "structure": {"cell": {"a": 5.719, "b": 12.534, "c": 5.806}, "sites": [["Sr", "8f", 0, 0.1469, 0.4873], ["Sn", "4a", 0, 0, 0], ["O", "8e", 0.25, 0.4834, 0.25], ["O", "8f", 0, 0.1628, 0.0466]], "relaxed_in": "r²SCAN", "starting_structure": "a calculated one from the Materials Project"}, "values": {"host_band_gap_eV": 4.61, "stable_charges": null, "transition_levels": [{"charges": "+1/0", "above_valence_band_eV": null, "below_conduction_band_eV": null}, {"charges": "0/-1", "above_valence_band_eV": 1.07, "below_conduction_band_eV": 3.53}]}, "ground_state": {"method": "r²SCAN", "program": "our DFT code", "energy_above_hull_meV_per_atom": 0, "magnetic_order": "none"}, "notes_on_the_results": {"notes": ["The study in r²SCAN has these doubts. At a charge of +1, but for the move of the valence-band top to HSE06's, holes are bound hardly more deeply than in the perfect crystal, if at all, and may lie on the host. So that charge isn't counted. By this method a hole also traps itself in the perfect crystal, by 0.72 eV, so no more than the rest of its depth binds it to the defect. Whether a charge more positive than 0 is stable isn't known, since that turns on an energy that this method can't give. The hybrid ran only on its structures, so a level beside a charge of +1 isn't settled here either.", "As the Fermi level rises through the gap, the defect's charge seems to go from +1 to 0, then −1. (+1/0) isn't settled, and came out 0.37 eV above the valence-band top and 4.24 eV below the conduction-band bottom. (0/−1) lies 1.07 eV above the valence-band top and 3.53 eV below the conduction-band bottom.", "Counting from the valence-band top, the study from r²SCAN's energies, in the same gap, has (+1/0) unsettled at 0.62 eV; (0/−1) at 1.48 eV. That study's energy at a charge of 0 isn't plain r²SCAN's, whose self-interaction tends to spread a carrier. The trapped hole's energy is taken from its orbital, as calculated in the same structure without that carrier. Not all of that study's levels are settled.", "At a charge of −1, it has 6 O at 1.95 to 1.98 Å, where Sn had 6 O at 2.05 Å. At a charge of 0, with one unpaired electron and 64% of the atoms' spin on one O, it has 6 O at 1.90 to 1.97 Å, where Sn had 6 O at 2.05 Å. At a charge of +1, with two unpaired electrons and 59% of the atoms' spin on two O, it has 6 O at 1.89 to 1.93 Å, where Sn had 6 O at 2.05 Å.", "With self-interaction taken out, the study in r²SCAN traps a hole 1.48 eV from the valence-band top, at a charge of 0. Methods can differ by half an eV or more on such a carrier, even on one structure.", "HSE06 often makes so wide a gap too narrow, by a few tenths of an eV or, in the widest, by over 2 eV, so levels may lie further from one edge or both than is given, and one just inside the true gap may be missed.", "Another form of this crystal is 1 meV per atom lower, so this one may be unstable to a distortion that this supercell can't hold."]}, "run_times": {"this_property": ["Our DFT code, r²SCAN single point (14 atoms, 48 k-points): 7 s on 4 vCPUs (AMD EPYC).", "Our DFT code, HSE06 single point with band energies (14 atoms, 36 k-points, bands at 1 k-point): 25 s on 16 vCPUs (AMD EPYC).", "Our DFT code, r²SCAN single point with band energies (14 atoms, 90 k-points, bands at 4 k-points): 12 s on 4 vCPUs (AMD EPYC).", "Our DFT code, r²SCAN DFPT Γ-point phonons, permittivity and Born charges with their ground state (14 atoms, 48 k-points, further k-points of its own for the field's response): 28 s on 16 vCPUs (AMD EPYC).", "pydefect, finite-size charge corrections, 17 runs: 2 to 4 s each on 4 vCPUs, summing to 48 s.", "Its runs, timed or not, include those on the perfect crystal, and the semilocal search for the defect's structures."]}}